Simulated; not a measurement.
{"formula": "Sc5AsTe5", "space_group": "C2/m", "property": "plasma frequency and Fermi velocity", "method": {"name": "r²SCAN+rVV10", "program": "The DFT code and BoltzTraP2 26.3.1", "known_error": "In our tests on 28 metals, its plasma frequencies missed the measured ones by 13% in the median and were mostly too high, most of all in the magnets Fe and FeSn, at 1.7 and 2.6 times the measured."}, "notes": ["BoltzTraP2 interpolated the bands from 580 irreducible k-points. The sums over the Fermi surface are at 300 K, without spin–orbit coupling. The plasma frequency is Drude's, unscreened. All electrons are taken to have one mean free path λ, which isn't calculated. Correlations that make electrons heavier are left out."], "structure": {"cell": {"a": 12.867, "b": 5.78, "c": 8.125, "beta": 108.64}, "sites": [["Sc", "2a", 0, 0, 0], ["Sc", "4i", 0.3434, 0, 0.1582], ["Sc", "4i", 0.3462, 0, 0.6857], ["As", "2b", 0, 0.5, 0], ["Te", "2d", 0, 0.5, 0.5], ["Te", "4i", 0.1644, 0, 0.8254], ["Te", "4i", 0.1709, 0, 0.3358]], "relaxed_in": "r²SCAN+rVV10", "starting_structure": "a calculated one from the Alexandria database"}, "values": {"plasma_frequency_eV": 3.0, "rms_fermi_velocity_1e5_m_per_s": 4.67, "resistivity_times_mean_free_path_1e-16_ohm_m2": 26.6, "lowest_plasma_frequency_eV": 2.6, "highest_plasma_frequency_eV": 3.34, "resistivity_times_mean_free_path_along_best_axis_1e-16_ohm_m2": 23.3, "resistivity_times_mean_free_path_along_worst_axis_1e-16_ohm_m2": 33.2}, "ground_state": {"method": "r²SCAN+rVV10", "program": "dft", "energy_above_hull_meV_per_atom": 44, "magnetic_order": "none"}, "notes_on_the_results": {"notes": ["The plasma frequency is 3.34 eV along b, 3.01 at 5° from the normal to the ab plane and 2.60 at 5° from a, with a root mean square of 3.00. On their own k-mesh, these sums have 0.41 states per eV and atom at the Fermi level.", "The resistivity times λ is 23.3 × 10⁻¹⁶ Ω m² along b, 25.1 at 2° from the normal to the ab plane and 33.2 at 2° from a, with a harmonic mean of 26.6."]}, "run_times": {"this_property": ["r²SCAN+rVV10 single point with band energies, 5 runs (11 atoms, 200 k-points): from 12 s (bands at 85 k-points) to 43 s (bands at 320 k-points) on 16 vCPUs, summing to 2.7 min.", "BoltzTraP2, band interpolation and Boltzmann transport, 3 runs (11 atoms, 5 bands): from 3 s (85 irreducible k-points) to 5 s (580 irreducible k-points) on 4 vCPUs (AMD EPYC), summing to 11 s.", "Together these used 44 vCPU-minutes."]}}